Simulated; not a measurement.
{"formula": "Ca3YCo8P8", "space_group": "P4/mmm", "property": "electric field gradients and quadrupole couplings", "method": {"name": "r²SCAN", "program": "dft", "known_error": "In our tests on 74 crystals, none a known magnet or with a U, 83 quadrupole couplings lay typically 10% from the measured ones, but small ones can be far off, and in four salts with nearly degenerate d orbitals Fe's Mössbauer splittings were mostly 1.6 to 3 times too large."}, "notes": ["The gradients are for atoms at rest. Vzz is the tensor's principal value of largest size. A coupling is the size of eQVzz/h, for the isotope's tabulated quadrupole moment Q (Stone, IAEA, INDC(NDS)-0833, 2021). A site's number counts its element's sites in the structure's order.", "The gradients are those of the magnetic state, whose order, uneven filling of the orbitals or slight distortion can give a site a gradient or an asymmetry that the structure's symmetry forbids. Where it makes a site's atoms differ, the largest is given. An NQR line leaves out the hyperfine field of that order, which would split it.", "The remaining notes are on the crystal's structure and ground state.", "r²SCAN puts the magnetic metals Cr, Fe and Co too low in energy beside many of their compounds, so one that has been made can seem unstable, most of all where that element is among its competing phases.", "r²SCAN can give a metal moments that are too large, or that the real one lacks, and can choose the wrong order."], "caution": "The crystal's structure or ground state is in some doubt; see the notes after the results.", "structure": {"cell": {"a": 3.842, "c": 18.882}, "sites": [["Ca", "1a", 0, 0, 0], ["Ca", "2h", 0.5, 0.5, 0.2517], ["Y", "1b", 0, 0, 0.5], ["Co", "4i", 0, 0.5, 0.1259], ["Co", "4i", 0, 0.5, 0.377], ["P", "2g", 0, 0, 0.1847], ["P", "2g", 0, 0, 0.3172], ["P", "2h", 0.5, 0.5, 0.0674], ["P", "2h", 0.5, 0.5, 0.4354]], "relaxed_in": "r²SCAN", "starting_structure": "a guess, made by putting other elements into another crystal's structure, and relaxing or resizing it with learned potentials"}, "values": {"sites": {"Ca1": {"Vzz_1e21_V_per_m2": -1.0, "asymmetry": 0.0, "isotope": "43Ca", "quadrupole_coupling_size_MHz": 0.985, "highest_NQR_line_MHz": 0.211}, "Ca2": {"Vzz_1e21_V_per_m2": -0.92, "asymmetry": 0.0, "isotope": "43Ca", "quadrupole_coupling_size_MHz": 0.91, "highest_NQR_line_MHz": 0.195}, "Y": {"Vzz_1e21_V_per_m2": -2.36, "asymmetry": 0.0}, "Co1": {"Vzz_1e21_V_per_m2": -2.29, "asymmetry": 0.06, "Vzz_axis": "along c", "isotope": "59Co", "quadrupole_coupling_size_MHz": 23.2, "highest_NQR_line_MHz": 4.98}, "Co2": {"Vzz_1e21_V_per_m2": -2.45, "asymmetry": 0.33, "Vzz_axis": "along c", "isotope": "59Co", "quadrupole_coupling_size_MHz": 24.8, "highest_NQR_line_MHz": 5.27}, "P1": {"Vzz_1e21_V_per_m2": 5.96, "asymmetry": 0.0}, "P2": {"Vzz_1e21_V_per_m2": 6.12, "asymmetry": 0.0}, "P3": {"Vzz_1e21_V_per_m2": 5.92, "asymmetry": 0.0}, "P4": {"Vzz_1e21_V_per_m2": 5.53, "asymmetry": 0.0}}}, "ground_state": {"method": "r²SCAN", "program": "dft", "energy_above_hull_meV_per_atom": 1, "magnetic_order": "ferromagnetic", "kind_of_order_is_decided_in_this_method": false}, "notes_on_the_results": {"notes": ["By Löwdin's projections, Co1's d orbitals hold 8.01 electrons, and dxy + dx²−y² − (dxz + dyz)/2 − dz² is −0.17, with z along the axis of Vzz; Co2's d orbitals hold 8.02 electrons, and dxy + dx²−y² − (dxz + dyz)/2 − dz² is −0.15, with z along the axis of Vzz. These counts move charge from anions to cations, so they compare only between sites with like neighbours, and to about 0.03 electron. A positive imbalance makes Vzz more positive, but uneven p orbitals, which aren't counted, often outweigh it.", "At Ca1, Ca2, Y, P1, P2, P3 and P4, a coarser mesh of k-points may change the gradient by up to a quarter, or by 0.04 × 10²¹ V/m² where it is small.", "The remaining notes are on the crystal's structure and ground state.", "The magnetic order is undecided, since the lowest states are too close to rank with confidence."]}, "run_times": {"this_property": ["r²SCAN single point with electric field gradients, 2 runs (20 atoms, spin-polarised): 46 s (324 k-points) and 52 s (676 k-points) on 16 vCPUs (AMD EPYC).", "r²SCAN single point (20 atoms, 324 k-points, spin-polarised): 51 s on 16 vCPUs (AMD EPYC).", "Together these used 40 vCPU-minutes."]}}